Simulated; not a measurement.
{"formula": "Ac2Ni2I", "space_group": "P-6m2", "property": "relaxed structure and formation energy", "method": {"name": "r²SCAN+rVV10", "program": "dft", "known_error": "On compounds with a large volume per atom in our tests, it missed measured formation enthalpies by 0.06 eV per atom and volumes by 1.7% on average."}, "notes": ["A learned potential took the relaxation's first steps, and DFT finished it. No distortion of lower symmetry was looked for, except any that an order of spins or orbitals brings, so the crystal may be unstable against one.", "The values with spin–orbit coupling rest on a further run, with no atom moved. All the others leave it out.", "The hull is built from a list of measured and predicted phases of these elements, in the same method. Most of those were relaxed by a learned potential and then loosely by DFT, which in a few left the potential's cell as it was.", "In our tests the cohesive energies of 22 transition metals missed by 0.4 eV per atom on average, and a compound carries its elements' errors in proportion.", "The states at the Fermi level are averaged over about 0.1 eV.", "A label such as Ni1 counts that element's sites, in the structure's order.", "Actinium has no stable isotope, so this crystal is radioactive."], "structure": {"cell": {"a": 4.181, "c": 9.251}, "sites": [["Ac", "2g", 0, 0, 0.2076], ["Ni", "1c", "1/3", "2/3", 0], ["Ni", "1e", "2/3", "1/3", 0], ["I", "1d", "1/3", "2/3", 0.5]], "relaxed_in": "r²SCAN+rVV10", "before_relaxation": {"source": "a calculated one, made by putting other elements into a structure from the Materials Project or the Crystallography Open Database and relaxing it with the learned potential PET-OMat", "space_group": "P-6m2", "cell": {"a": 4.226, "c": 9.29}, "sites": [["Ac", "2g", 0, 0, 0.2066], ["Ni", "1c", "1/3", "2/3", 0], ["Ni", "1e", "2/3", "1/3", 0], ["I", "1d", "1/3", "2/3", 0.5]]}}, "values": {"formation_energy_eV_per_atom": -0.74, "energy_above_hull_meV_per_atom": 0, "cohesive_energy_eV_per_atom": 4.53, "band_gap_eV": 0.0, "states_at_fermi_level_per_eV_per_atom": 0.78, "unenhanced_sommerfeld_coefficient_mJ_per_K2_per_mol_of_atoms": 1.84, "density_g_per_cm3": 8.28, "volume_Å3_per_atom": 28.01, "magnetic_order": "none", "formation_energy_with_spin_orbit_eV_per_atom": -0.738, "band_gap_with_spin_orbit_eV": 0.0, "states_at_fermi_level_with_spin_orbit_per_eV_per_atom": 0.75, "dimensions_of_bonding": 3, "is_polar": false, "nearest_neighbours_Å": {"Ni–Ni": 2.41, "Ac–Ni": 3.08, "Ac–I": 3.63}, "neighbours": {"Ac": "6 Ni at 3.08 Å, 3 I at 3.63 Å and 7 Ac (1 at 3.84 and 6 at 4.18 Å)", "Ni1": "3 Ni at 2.41 Å and 6 Ac at 3.08 Å", "Ni2": "3 Ni at 2.41 Å and 6 Ac at 3.08 Å", "I": "6 Ac at 3.63 Å [distorted IAc₆ trigonal prism]"}, "lowest_mixture_of_other_formulas": [{"formula": "Ac2NiI", "space_group": "R-3m", "share_of_atoms": 0.691, "formation_energy_eV_per_atom": -0.802, "structure_is_from": "OQMD"}, {"formula": "AcNi5", "space_group": "P6/mmm", "share_of_atoms": 0.273, "formation_energy_eV_per_atom": -0.157, "structure_is_by_analogy": true}, {"formula": "AcI3", "space_group": "P6_3/m", "share_of_atoms": 0.036, "formation_energy_eV_per_atom": -1.845, "structure_is_by_analogy": true}], "energy_above_that_mixture_meV_per_atom": -76}, "notes_on_the_results": {"notes": ["Through its 3 I, Ac shares a face with 1 Ac, and corners with 12 Ac (Ac–I–Ac 70 to 141°). That count leaves out Ni.", "The formation energy is relative to fcc Ac, ferromagnetic fcc Ni and solid I₂.", "Another structure of this formula, one built by analogy with a form of La₂Ni₂I, in space group P6_3/mmc, is level with the crystal, and has nearly the same volume.", "The relaxed crystal is itself among the listed phases, one built by analogy with a form of La₂Ni₂I.", "No lower state came from starting with parallel or opposed spins. The first, coarse run had moments, which died in the relaxation."]}, "run_times": {"relaxation_and_ground_state": ["r²SCAN+rVV10 single point, 9 runs: from 27 s (5 atoms, 324 k-points, light settings) to 3.1 min (5 atoms, 324 k-points, spin-polarised, light settings) on 4 vCPUs (Intel Xeon), summing to 15 min.", "r²SCAN+rVV10 single point, 2 runs (10 atoms, 200 k-points, spin-polarised, light settings): 88 s to 2.8 min each on 16 vCPUs (Intel Xeon).", "r²SCAN+rVV10 relaxation, 3 runs (5 atoms): from 80 s (864 k-points, 5 steps) to 2.4 min (324 k-points, spin-polarised, 4 steps) on 16 vCPUs (Intel Xeon), summing to 5.4 min.", "r²SCAN+rVV10 single point with band energies (5 atoms, 500 k-points, bands at 138 k-points): 99 s on 4 vCPUs (Intel Xeon).", "r²SCAN+rVV10 single point with density of states (5 atoms, 196 k-points, 1,568-point k-mesh for the density of states): 81 s on 4 vCPUs (Intel Xeon).", "r²SCAN+rVV10+SOC single point with density of states (5 atoms, 196 k-points, 1,568-point k-mesh for the density of states): 92 s on 16 vCPUs (Intel Xeon).", "Together these used 4.2 vCPU-hours."]}}